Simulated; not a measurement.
{"formula": "LaCoIrO6", "space_group": "P312", "property": "piezoelectric response", "method": {"name": "r²SCAN+U (U = 2.3 eV on Co), from the Berry phases and stresses of strained cells, the Born charges and the vibrations at Γ, at 0 K, with those charges from Berry phases, and with the electronic permittivity in HSE06, in its magnetic order and averaged over that order's domains", "program": "dft", "known_error": "In our tests of r²SCAN on three crystals like wurtzite, d₃₃ was 2 to 20% from the measured one, and a soft crystal's coefficients, or those whose electrons' and atoms' parts largely cancel, can be much further off; none of those tests was on a magnet."}, "notes": ["Perturbation theory here doesn't take r²SCAN with spin, so the electronic permittivity, on which k² and g rest in part, is HSE06's. In our tests HSE06's electronic permittivity was 5% below the measured one in MnO, and 7 to 25% below PBEsol+U's in four oxides.", "The coefficients are the independent ones of one structural domain, in Voigt's notation, with x along a and y in the plane of a and b. e is for a held strain, and d for a free crystal. Both change sign in the inverted crystal.", "The values leave out spin–orbit coupling.", "The remaining notes are on the crystal's structure and ground state.", "The magnetic orders were compared without spin–orbit coupling, which is strong on Ir, and can change which is lowest.", "r²SCAN+U can choose the wrong magnetic order, or give one to a crystal that really has none."], "caution": "Some of these results are doubtful; see the notes after them.", "values": {"largest_longitudinal_e_C_per_m2": 0.08, "largest_longitudinal_d_pC_per_N": 2.7, "largest_shear_d_pC_per_N": 11.4, "size_of_hydrostatic_d_pC_per_N": 0.0, "largest_longitudinal_g_mV_m_per_N": 16.6, "largest_thickness_coupling_k2_percent": 0.0, "largest_shear_thickness_coupling_k2_percent": 1.2, "largest_clamped_film_e31f_C_per_m2": 0.57, "largest_harvesting_figure_GPa": 2.0, "e_C_per_m2": {"e14": -0.47, "e22": -0.08}, "d_pC_per_N": {"d14": -10.7, "d22": -2.7}, "elastic_constants_GPa": {"C11": 246, "C12": 128, "C13": 108, "C33": 190, "C44": 55.5, "C15": -22.3}}, "structure": {"cell": {"a": 5.053, "c": 5.208}, "sites": [["La", "1a", 0, 0, 0], ["Co", "1d", "1/3", "2/3", 0.5], ["Ir", "1f", "2/3", "1/3", 0.5], ["O", "6l", 0.0035, 0.3724, 0.7028]], "relaxed_in": "r²SCAN+U (U = 2.3 eV on Co)", "starting_structure": "a calculated one from the Alexandria database"}, "ground_state": {"method": "r²SCAN+U", "program": "dft", "energy_above_hull_meV_per_atom": 8, "magnetic_order": "antiferromagnetic", "kind_of_order_is_decided_in_this_method": false}, "notes_on_the_results": {"notes": ["The longitudinal e is largest in size along the lattice's [1 −1 0], at −0.08 C/m². Of that, +0.35 comes from the electrons with the atoms held, and −0.43 from the atoms' shifts, to which the vibration at 492 cm⁻¹ (78% O and 21% Co, by kinetic energy) gives −0.31.", "A plate's most nearly longitudinal thickness vibration has a coupling k² of under 0.1%, however the plate is cut. A shear thickness vibration's k² is up to 1.2%, with the normal along (x, y, z) = (−0.76, 0.00, 0.65). Its motion is along (x, y, z) = (0.00, 1.00, 0.00), with an e of 0.28 C/m² in size and a stiffness at zero field of 35.4 GPa. The static permittivity along that normal is 20.1.", "In a film that its substrate holds in the plane, the transverse coefficient e₃₁,f, which is the charge on its faces for a stretch in the plane, is up to 0.57 C/m² in size, with the film's normal along (x, y, z) = (0.13, 0.97, 0.21). With that normal, e₃₁,f is +0.57 C/m² for a stretch along (x, y, z) = (0.71, −0.23, 0.66), against −0.38 for one across that. Of the +0.57, −0.40 comes from the electrons with the atoms held, and +0.97 from the atoms' shifts, to which the vibration at 492 cm⁻¹ (78% O and 21% Co, by kinetic energy) gives +0.92. The harvesting figure e₃₁,f²/ε is up to 2.0 GPa, with the normal along the lattice's [1 −1 0], where e₃₁,f is 0.56 C/m² in size and the film's relative permittivity is 18.1.", "In size, the largest longitudinal d is 2.7 pC/N, along the lattice's [1 −1 0]. The largest voltage coefficient g of a plate with electrodes on its faces, which is d over the free crystal's permittivity, both along its normal, is 16.6 mV m/N, along the lattice's [1 −1 0]. The largest shear coefficient of any cut is 11.4 pC/N in size, with the field along (x, y, z) = (0.97, 0.00, 0.23), and the shear in the plane normal to the field. The crystal isn't polar, so an equal pressure on all sides gives no polarisation.", "The electrons' and the atoms' parts largely cancel, so e and the figures that follow from it are rough.", "For comparison, the crystal was relaxed again and calculated wholly in PBEsol, with a U of 3.32 eV on Co and 2.5 eV on Ir. Its volume there is 3.1% smaller, and its space group is C2. Its gap on the k-mesh is then 0.33 eV. That gives a largest longitudinal e of 0.21 C/m² and d of 1.4 pC/N. That relaxation, and any run in PBEsol with phonons or Berry phases, count in this record's times, but not in its values.", "The remaining notes are on the crystal's structure and ground state.", "The magnetic order is undecided, since the states that were compared may fill their orbitals differently.", "In its magnetic order, a distortion shifts atoms by up to 0.01 Å, which is averaged out in the structure that is given.", "The crystal has moments on Ir, which has no U, and in our tests on such compounds the gap in r²SCAN+U was typically a third of HSE06's."]}, "run_times": {"this_property": ["r²SCAN+U finite-difference Γ-point phonons with their ground state (36 atoms, 100 k-points, spin-polarised): 2.0 h on 16 vCPUs (AMD EPYC).", "r²SCAN+U single point with Berry-phase polarisation, 64 runs (36 atoms, spin-polarised): from 75 s (100 k-points) to 7.6 min (245 k-points) on 16 vCPUs (AMD EPYC), summing to 4.3 h.", "HSE06 single point (36 atoms, 18 k-points, spin-polarised): 2.0 min on 16 vCPUs (AMD EPYC).", "HSE06 DFPT permittivity and Born charges with their ground state (36 atoms, 18 k-points, further k-points of its own for the field's response, spin-polarised): 12 min on 32 vCPUs (AMD EPYC).", "PBEsol+U single point, 8 runs (36 atoms, spin-polarised): from 12 s (30 k-points) to 48 s (120 k-points) on 16 vCPUs (AMD EPYC), summing to 3.4 min.", "PBEsol+U search for the lowest filling of the orbitals (36 atoms, 9 k-points, spin-polarised, light settings): 4.3 min on 4 vCPUs (AMD EPYC).", "PBEsol+U relaxation (36 atoms, 48 k-points, spin-polarised, 11 steps): 95 s on 16 vCPUs (AMD EPYC).", "PBEsol+U single point with band energies, 2 runs (36 atoms, 98 k-points, spin-polarised): 60 s (bands at 26 k-points) and 2.1 min (bands at 120 k-points) on 16 vCPUs (AMD EPYC).", "PBEsol+U DFPT Γ-point phonons, permittivity and Born charges with their ground state (36 atoms, 98 k-points, further k-points of its own for the field's response, spin-polarised): 26 min on 16 vCPUs (AMD EPYC).", "PBEsol+U single point with Berry-phase polarisation, 9 runs (36 atoms, 245 k-points, spin-polarised): 81 s to 3.3 min each on 16 vCPUs, summing to 20 min.", "Together these used 123 vCPU-hours."]}}